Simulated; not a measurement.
{"formula": "CdZnTe2", "space_group": "Cm", "property": "point defect", "of": {"defect": "interstitial Cd"}, "method": {"name": "r²SCAN+rVV10 supercell at one k-point, searched from several starting structures in PBEsol, corrected for its size, and set against HSE06's band edges", "program": "VASP 6.6.1, with our DFT code for the band edges and the permittivity, and pydefect 0.10.1 for the correction", "known_error": "This sort of defect wasn't checked systematically, but donors' levels deeper than 0.1 eV were 0.4 eV from measured ones on average, and anion vacancies' 0.6 eV; formation energies were 0.5 eV off for Schottky and Frenkel pairs, nearly all in halides, and a like calculation of neutral oxygen vacancies was 0.8 eV off."}, "notes": ["Charges from +2 to −2 were calculated, in a supercell of 48 atoms whose images lie 11.8 Å apart. There, at one mean-value k-point, away from Γ, VASP relaxed eleven defect structures with PBEsol, and then, with r²SCAN+rVV10, the best at each charge that the defect held. A relaxation stops, often at its first step in the second functional, once it is predicted to gain under 4 meV more in the first or 8 meV in the second, and that gain is counted. One that runs out of steps may have up to 50 meV left. The size correction (after Kumagai and Oba) uses a static permittivity of 10.5 to 10.6 by axis.", "The remaining notes are on the crystal's structure and ground state.", "The gap in r²SCAN+rVV10 is typically 20 to 30% too narrow, by our tests.", "With spin–orbit coupling a gap in r²SCAN+rVV10 is usually too narrow, so it needn't be nearer the real one than the gap without."], "caution": "Some of these results are doubtful; see the notes after them.", "values": {"host_band_gap_eV": 1.83, "stable_charges": [2, 1, 0], "transition_levels": [{"charges": "+2/+1", "above_valence_band_eV": 1.06, "below_conduction_band_eV": 0.77}, {"charges": "+1/0", "above_valence_band_eV": 1.29, "below_conduction_band_eV": 0.54}], "formation_energy_with_fermi_level_at_valence_band_top_eV": {"+2": -0.07, "+1": 0.99, "0": 2.28, "-1": 4.83}, "formation_energy_with_fermi_level_in_mid_gap_eV": 1.76, "growth_for_these_energies": {"favours_the_defect": "most", "chemical_potentials_from_elements_at_0_K_eV": {"Cd": 0.0}, "in_equilibrium_with": ["the phases into which the crystal would decompose, in its place", "elemental Cd"]}, "opposite_growth": {"chemical_potentials_from_elements_at_0_K_eV": {"Cd": -1.03}, "in_equilibrium_with": ["the phases into which the crystal would decompose, in its place", "elemental Te", "solid ZnTe from the Materials Project"], "adds_to_formation_energy_eV": 1.03}, "unpaired_electrons": {"+2": 0, "+1": 1, "0": 0}, "capture_of_a_carrier": {"charge_before": 1, "captures": "hole", "zero_phonon_line_eV": 1.06, "relaxation_energy_eV": 0.28, "mean_phonon_energy_meV": 17, "huang_rhys_factor": 17.0, "classical_barrier_to_nonradiative_capture_eV": 0.52, "emission_peak_if_radiative_eV": 0.77, "emission_width_at_300_K_eV": 0.29}}, "structure": {"cell": {"a": 14.74, "b": 4.433, "c": 7.747, "beta": 99.74}, "sites": [["Cd", "2a", 0, 0, 0], ["Cd", "2a", 0.2449, 0, 0.7371], ["Zn", "2a", 0.4938, 0, 0.4858], ["Zn", "2a", 0.7488, 0, 0.2468], ["Te", "2a", 0.1938, 0, 0.0712], ["Te", "2a", 0.4383, 0, 0.7911], ["Te", "2a", 0.6753, 0, 0.5347], ["Te", "2a", 0.9306, 0, 0.3174]], "relaxed_in": "r²SCAN+rVV10", "starting_structure": "a calculated one from the Alexandria database"}, "ground_state": {"method": "r²SCAN+rVV10", "program": "our DFT code", "energy_above_hull_meV_per_atom": 8, "magnetic_order": "none"}, "notes_on_the_results": {"notes": ["Aligned by the mean electrostatic potential, HSE06's valence-band top lies 0.24 eV below r²SCAN+rVV10's, and its conduction-band bottom 0.20 eV above r²SCAN+rVV10's, whose gap is 1.39 eV with the supercell's settings. These values leave out spin–orbit coupling, which narrows the ground state's gap by 0.25 eV. Unless it is said below, a deep level stays put while those edges move, so its depth changes by that edge's shift.", "At a charge of +2, it has 4 Te at 2.85 Å, 4 Cd at 3.20 to 3.32 Å and 2 Zn at 3.29 to 3.35 Å. At a charge of +1, with one unpaired electron and 31% of the atoms' spin on one Cd, it has 4 Te at 2.92 to 2.95 Å, 2 Zn at 3.12 to 3.31 Å and 4 Cd at 3.14 to 3.29 Å. At a charge of 0, it has 2 Zn at 2.94 to 3.25 Å, 4 Cd at 3.04 to 3.23 Å and 4 Te at 3.04 to 3.08 Å.", "These energies put the crystal 8 meV per atom above its competing phases of other formulas, which is within the functional's error, so it is taken as level with them, which narrows the chemical potentials' range or fixes them.", "At a charge of +1 the defect can capture a hole from the valence-band top, which frees 1.06 eV. The atoms then move, by 3.6 amu^½ Å in mass-weighted distance, and give 0.28 eV to phonons, so the emission peaks at 0.77 eV. Of that relaxation, 0.08 eV is the correction for the cell's size, mostly for the ions' polarisation beyond it. The motion and its forces are only those within the cell. By the forces that set off that motion, the phonons' mean energy is 17 meV, and so the Huang–Rhys factor is 17. That makes the band 0.16 eV wide at half its height in the cold, and 0.29 eV at 300 K. The two states' parabolas cross 0.52 eV up, which is the classical barrier to capture without light. Any error in HSE06's gap passes into these energies. Stiff modes rule the phonons' mean energy, so the Huang–Rhys factor is a lower bound. In our tests in GaN, this method's emission peaks were 0.15 to 0.9 eV too low.", "With the Fermi level at the valence-band top, the formation energy is 7.63 eV at a charge of −2. By these runs that charge is never stable, and in a larger cell the defect may not keep it.", "With the Fermi level less than 0.04 eV above the valence-band top its energy is below zero, so it would form until it had pushed the Fermi level back.", "At a charge of −1, where it isn't stable, the last carriers may be the band's own, which only so small a cell holds near the defect. The charge +1 is stable by only 0.12 eV, which is within this method's error, so it may not be stable at all. Each charge's spin was chosen in PBEsol, at a k-point that splits degenerate levels, so a higher one may be the true one. Only its likeliest places were calculated, so a lower one may have been missed. Only the nearest neighbours are listed, so longer bonds may be left out.", "Another form of this crystal is 4 meV per atom lower, so this one may be unstable to a distortion that this supercell can't hold."]}, "run_times": {"this_property": ["Our DFT code, r²SCAN single point, 2 runs (8 atoms): 8 s (36 k-points) and 20 s (160 k-points) on 4 vCPUs (AMD EPYC).", "Our DFT code, r²SCAN single point with band energies, 3 runs (8 atoms): from 9 s (36 k-points, bands at 11 k-points) to 29 s (36 k-points, bands at 100 k-points) on 4 vCPUs (AMD EPYC), summing to 56 s.", "Our DFT code, HSE06 single point (8 atoms, 72 k-points): 2.2 min on 16 vCPUs (AMD EPYC).", "Our DFT code, r²SCAN DFPT Γ-point phonons, permittivity and Born charges with their ground state (8 atoms, 96 k-points, 432-point k-mesh for the density and further k-points of its own for the field's response): 3.7 min on 16 vCPUs (AMD EPYC).", "pydefect, finite-size charge corrections, 15 runs: 2 to 4 s each on 4 vCPUs (AMD EPYC), summing to 41 s.", "Its runs, timed or not, include those on the perfect crystal, and any on an element, but not those behind its hull of competing phases."]}}